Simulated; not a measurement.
{"formula": "P2Se5", "space_group": "P2_1/c", "property": "relaxed structure and ground state", "method": {"name": "r²SCAN0", "program": "dft", "in_general": "The crystal is relaxed with density functional theory in a plane-wave PAW code, using r²SCAN0, a hybrid of r²SCAN with a quarter of exact exchange, with spin. DFT starts from a learned potential's guess (PET-MAD or PET-OMat) where that lies near the starting structure, and from the starting structure too where the guess goes far. A few collinear magnetic orders are tried wherever a moment survives, and the relaxation keeps the starting symmetry unless such an order lowers it. All this is at 0 K, for perfectly ordered crystals, without zero-point energy, spin–orbit coupling, a Hubbard U or long-range dispersion forces. Here r²SCAN relaxes each crystal first and searches its magnetic orders. r²SCAN0 then relaxes it again on a coarser k-mesh, and its energy is corrected to the usual mesh by the change that r²SCAN shows between the two. In HSE06, where we tested it, that leaves an error of about 2 meV per atom in an insulator, and up to 20 in a metal. Where both functionals give a crystal no moments and a gap of over 0.15 eV, and r²SCAN shows that the coarser mesh displaces its structure, that is corrected in the same way.", "caveats": ["Here k is in the reciprocal axes of the conventional cell. r²SCAN0 is meant for wide gaps. In our tests, those that it put under 5 eV were 0.8 eV too wide on average."]}, "structure": {"cell": {"a": 7.069, "b": 21.341, "c": 6.046, "beta": 114.46}, "sites": [["P", "4e", 0.2138, 0.0492, 0.2973], ["P", "4e", 0.2219, 0.1656, 0.6707], ["Se", "4e", 0.0581, 0.6881, 0.1689], ["Se", "4e", 0.068, 0.6039, 0.4319], ["Se", "4e", 0.2213, 0.0605, 0.6688], ["Se", "4e", 0.5032, 0.6871, 0.9081], ["Se", "4e", 0.5056, 0.6031, 0.1692]], "relaxed_in": "r²SCAN0", "starting_structure": "a measured one from the Crystallography Open Database", "before_relaxation": {"space_group": "P2_1/c", "cell": {"a": 6.944, "b": 20.42, "c": 5.836, "beta": 114.15}, "sites": [["P", "4e", 0.2165, 0.0462, 0.2966], ["P", "4e", 0.2263, 0.1668, 0.6957], ["Se", "4e", 0.0584, 0.6918, 0.1571], ["Se", "4e", 0.0705, 0.6048, 0.4359], ["Se", "4e", 0.2267, 0.0569, 0.6822], ["Se", "4e", 0.495, 0.6908, 0.8925], ["Se", "4e", 0.4959, 0.6034, 0.1653]]}}, "values": {"volume_Å3_per_atom": 29.65, "density_g_per_cm3": 3.65, "formation_energy_eV_per_atom": -0.062, "band_gap_eV": 3.2, "least_direct_gap_eV": 3.2, "magnetic_order": "none"}, "measured": ["Measured at 295 K: a = 6.944 Å, b = 20.420 Å, c = 5.836 Å and β = 114.15° (Blachnik et al., Acta Crystallographica C, 1994; COD 2009739). The relaxed volume is 9.9% larger. In the measured cell, the relaxed fractional coordinates put every atom within 0.14 Å of its measured place."], "notes_on_the_results": {"notes": ["Relaxed P₂Se₅: space group P2_1/c, 28 atoms in the primitive cell, 29.65 Å³ per atom, 3.65 g/cm³", "Neighbours: P1 and P2 have 3 Se at 2.23 to 2.24 Å. Se1, Se2, Se4 and Se5 have 1 P at 2.23 to 2.24 Å and 1 Se at 2.38 Å (P–Se–Se 102 to 103°). Se3 has 2 P at 2.24 Å (96° apart).", "The strongest bonds, judged by their lengths, form separate P₂Se₅ groups, and the shortest contact between those is Se–Se at 3.65 Å.", "Formation energy: −0.062 eV per atom, from black P (space group Cmce; measured enthalpies usually start from red P or else from white P, which lies higher) and trigonal Se (space group P3_121).", "Magnetism: no moments.", "r²SCAN had relaxed the crystal to 29.14 Å³ per atom.", "Band gap (r²SCAN0): 3.20 eV, direct, at a point near k = (0.1, 0, −0.43). On this structure r²SCAN's gap is 1.66 eV, and direct. Here k is in the reciprocal axes of the conventional cell. r²SCAN0 is meant for wide gaps. In our tests, those that it put under 5 eV were 0.8 eV too wide on average."]}, "run_times": {"this_calculation": ["r²SCAN single point, 2 runs (28 atoms): 28 s (12 k-points, spin-polarised) and 31 s (48 k-points) on 16 vCPUs (Intel Xeon).", "r²SCAN single point (28 atoms, 10 k-points): 13 s on 4 vCPUs (AMD EPYC).", "r²SCAN relaxation, 2 runs (28 atoms): 33 s (12 k-points, 10 steps) and 67 s (54 k-points, 2 steps) on 16 vCPUs (AMD EPYC).", "r²SCAN0 relaxation (28 atoms, 10 k-points, 8 steps): 2.2 min on 32 vCPUs (AMD EPYC).", "r²SCAN single point with band energies, 3 runs (28 atoms, 12 k-points): from 22 s (bands at 37 k-points) to 55 s (bands at 57 k-points) on 16 vCPUs (AMD EPYC), summing to 1.7 min.", "r²SCAN0 single point with band energies (28 atoms, 12 k-points, bands at 4 k-points): 54 s on 32 vCPUs (AMD EPYC).", "Together these used 2.8 vCPU-hours."]}}